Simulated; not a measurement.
{"formula": "Cs2KLaCl6", "space_group": "P2_1/c", "property": "refractive index and optical absorption", "method": {"name": "r²SCAN+rVV10 by independent particles, moved to HSE06's gap, without excitons, local fields, phonons or spin–orbit coupling", "program": "dft", "known_error": "In our tests on 54 crystals with direct gaps over 1.2 eV, it missed the refractive index measured below the gap by 3% on average, while Abbe numbers were about a quarter too high, and absorption near the edge was often only half the measured."}, "notes": ["r²SCAN+rVV10 misplaces the f levels of La, so the transitions from or to them are unreliable.", "The onsets rest on HSE06's gap, which is too narrow in such halides, and leave out excitons, which lower a real edge and so take back part of that error. In our tests on five, that gap lay from 1.5 eV under the measured edge of absorption to 0.3 above it.", "Coordinates of k are in the reciprocal axes of the conventional cell.", "The remaining notes are on the crystal's structure and ground state.", "The gap of a halide in r²SCAN+rVV10 is typically 25 to 35% too narrow, by our tests."], "caution": "Some of these results are doubtful; see the notes after them.", "structure": {"cell": {"a": 7.744, "b": 8.177, "c": 13.631, "beta": 124.06}, "sites": [["Cs", "4e", 0.2304, 0.0631, 0.7505], ["K", "2a", 0, 0, 0], ["La", "2d", 0.5, 0, 0.5], ["Cl", "4e", 0.1664, 0.1867, 0.4609], ["Cl", "4e", 0.2745, 0.7135, 0.4588], ["Cl", "4e", 0.339, 0.0189, 0.2602]], "relaxed_in": "r²SCAN+rVV10", "starting_structure": "a calculated one from the Alexandria database"}, "values": {"refractive_index_at_long_wavelengths": 1.6, "electronic_permittivity": 2.57, "refractive_index_at_589_nm": 1.62, "birefringence_at_long_wavelengths": 0.004, "birefringence_at_589_nm": 0.004, "abbe_number": 49, "onset_of_direct_absorption_at_1_per_μm_eV": 6.9, "onset_above_band_gap_eV": 0.11, "onset_of_direct_absorption_at_10_per_μm_eV": 6.95, "direct_absorption_at_589_nm_per_μm": 0, "efficiency_of_an_ideal_solar_cell_0.5_μm_thick_by_direct_absorption_percent": 0.0}, "ground_state": {"method": "r²SCAN+rVV10", "program": "dft", "energy_above_hull_meV_per_atom": 26, "magnetic_order": "none"}, "notes_on_the_results": {"notes": ["Every transition is moved up by 1.38 eV, which makes the least direct gap 6.85 eV, as in HSE06. The band gap in HSE06 is 6.79 eV, and without phonons nothing is absorbed between the two.", "The transition across r²SCAN+rVV10's least direct gap, at a point near k = (0, 0.42, 0), is forbidden or nearly so: its Kane energy 2|p|²/m is under 0.01 eV. The first transition at that point whose mean Kane energy is 1 eV or more lies 1.01 eV higher.", "The polarisations' onsets lie close together: their spread, from where one reaches 1 per μm to where all do, is 0.01 eV.", "Up to 14 eV, the mean ε₂, smoothed by 0.1 eV, has peaks of 1.2 at 7.1 eV, 4.4 at 7.9 eV, 3.8 at 9.7 eV and 2.2 at 13.2 eV.", "Spin–orbit coupling, which is left out, narrows the band gap by 0.07 eV, and may move the onsets by as much."]}, "run_times": {"this_property": ["HSE06 single point with band energies (20 atoms, 8 k-points, bands at 6 k-points): 31 s on 32 vCPUs (Intel Xeon).", "r²SCAN+rVV10 single point with independent-particle optics (20 atoms, 24 k-points, 12-point k-mesh for the optics, 225 bands, k·p interpolation between the k-points): 38 s on 16 vCPUs (Intel Xeon).", "r²SCAN+rVV10 single point with independent-particle optics (20 atoms, 24 k-points, 1 k-point for the optics, 89 empty bands): 13 s on 16 vCPUs (AMD EPYC).", "Together these used 30 vCPU-minutes."]}}